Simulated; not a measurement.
{"formula": "SrCeAg2F8", "space_group": "Pmmm", "property": "effective masses", "method": {"name": "r²SCAN without spin–orbit coupling or phonons, as the bare bands' conductivity masses, averaged over each edge's carriers at 300 K", "program": "The DFT code and BoltzTraP2 26.3.1"}, "notes": ["A carrier's mass is the harmonic mean over directions.", "The distance to the next band is the least at one k-point, among the states within 0.1 eV of the edge.", "Values are capped at 50 mₑ. A heavier mass is only rough, and the interpolation's noise can make it far too light.", "Coordinates of k are in the reciprocal axes of the conventional cell.", "The remaining notes are on the crystal's structure and ground state.", "r²SCAN puts Cu's and Ag's filled d levels too high, so such a compound's gap is typically 1 to 2 eV too narrow, and can close."], "caution": "Some of these results are doubtful; see the notes after them.", "structure": {"cell": {"a": 3.988, "b": 5.766, "c": 8.021}, "sites": [["Ag", "2q", 0, 0, 0.2347], ["Sr", "1f", 0.5, 0.5, 0], ["Ce", "1h", 0.5, 0.5, 0.5], ["F", "2m", 0, 0.2568, 0], ["F", "2n", 0, 0.2822, 0.5], ["F", "4v", 0.5, 0.2716, 0.2768]], "relaxed_in": "r²SCAN", "starting_structure": "a calculated one from the Alexandria database"}, "values": {"electron_mass_mₑ": 21, "electron_masses_by_direction_mₑ": {"along a": 7.0, "along b": "over 50", "along c": "over 50"}, "electron_density_of_states_mass_mₑ": 21, "effective_density_of_conduction_states_at_300_K_per_cm3": 2.4e+21, "conduction_bottom_at": "zone-boundary point k = (0.5, 0.5, 0)", "distance_to_the_next_conduction_band_eV": 0.05, "hole_mass_mₑ": 14, "hole_masses_by_direction_mₑ": {"along c": 8.5, "along b": 11, "along a": "over 50"}, "hole_density_of_states_mass_mₑ": 18, "effective_density_of_valence_states_at_300_K_per_cm3": 1.9e+21, "valence_top_at": "zone-boundary point k = (0.5, 0, 0)", "distance_to_the_next_valence_band_eV": 0.13}, "ground_state": {"method": "r²SCAN", "program": "dft", "energy_above_hull_meV_per_atom": 25, "magnetic_order": "none"}, "notes_on_the_results": {"notes": ["The conduction band comes within 0.02 eV of its bottom at the zone-boundary point k = (0.5, 0, 0) too.", "Electrons, whose edge lies at the zone-boundary point k = (0.5, 0.5, 0): 6.99 mₑ along a, over 3900 along b and over 3900 along c, with a harmonic mean of 20.9. Their band comes within 0.02 eV of that edge at the zone-boundary point k = (0.5, 0, 0), where the gap counts as direct. Their density-of-states mass, with all bands and valleys, is 21.1 mₑ. At the edge's own wavevector, the next band lies 0.14 eV higher. Among the states within 0.1 eV of the edge, that vertical distance falls to about 0.05 eV.", "Holes, whose edge lies at the zone-boundary point k = (0.5, 0, 0): 8.53 mₑ along c, 11.0 along b and 98 along a, with a harmonic mean of 13.8. Their density-of-states mass, with all bands and valleys, is 18.1 mₑ. At the edge's own wavevector, the next band lies 0.33 eV lower. Among the states within 0.1 eV of the edge, that vertical distance falls to about 0.13 eV.", "The gap of these bands, 0.39 eV, is well under HSE06's with spin–orbit coupling, 1.51, so their edges may be other states than the real ones, or have other shapes.", "The conduction band may be cerium's 4f, which r²SCAN misplaces."], "on_the_method": {"known_error": "We have no test on bands as narrow as its electrons' and holes', whose masses depend strongly on the functional, and whose real carriers often hop as small polarons."}}, "run_times": {"this_property": ["r²SCAN single point with band energies (12 atoms, 120 k-points, bands at 60 k-points): 21 s on 4 vCPUs (Intel Xeon).", "r²SCAN single point with band energies, 3 runs (12 atoms, 120 k-points): from 8 s (bands at 320 k-points) to 10 s (bands at 283 k-points) on 16 vCPUs, summing to 26 s.", "BoltzTraP2, band interpolation and Boltzmann transport (12 atoms, 12 bands, 307 irreducible k-points): 6 s on 4 vCPUs (AMD EPYC).", "Together these used 8.7 vCPU-minutes."]}}